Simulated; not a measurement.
{"formula": "Sc3CSe", "space_group": "Cmcm", "property": "phonon-limited electrical resistivity", "method": {"name": "An attempt at harmonic phonons and their coupling to each spin's electrons by linear response in PBEsol, without spin–orbit coupling", "program": "dft", "known_error": "It leaves out magnons and disorder of the spins, and in our tests it gave 0.24 to 0.79 times the measured resistivities of seven magnets that are ordered at 300 K, and Fe's current a polarisation of 21%, against 77% measured in a film (arXiv:2412.20531)."}, "notes": ["It's in PBEsol since we don't run r²SCAN's linear response on magnets."], "caution": "The crystal's structure or ground state is in some doubt; see the notes after the results.", "values": {"resistivity_300K_microohm_cm": null}, "structure": {"cell": {"a": 3.519, "b": 11.265, "c": 8.697}, "sites": [["Sc", "4c", 0, 0.0574, 0.25], ["Sc", "8f", 0, 0.3748, 0.0498], ["C", "4a", 0, 0, 0], ["Se", "4c", 0, 0.7468, 0.25]], "relaxed_in": "r²SCAN", "starting_structure": "a guess, made by putting other elements into another crystal's structure, and relaxing or resizing it with learned potentials"}, "ground_state": {"method": "r²SCAN", "program": "dft", "energy_above_hull_meV_per_atom": 18, "magnetic_order": "ferromagnetic", "kind_of_order_is_decided_in_this_method": false}, "notes_on_the_results": {"notes": ["No value is given. PBEsol loses its moments, so the response would be of another state than the ground state's. Either state may be the real one.", "The remaining notes are on the crystal's structure and ground state.", "The magnetic order is undecided, since the lowest states are too close to rank with confidence. DFT often gives a metal weak moments that the real one lacks, so this one's may not be real."]}, "run_times": {"this_property": ["PBEsol single point, 2 runs (10 atoms): 18 s (81 k-points, spin-polarised) and 27 s (576 k-points) on 4 vCPUs (Intel Xeon).", "PBEsol single point (10 atoms, 576 k-points, spin-polarised): 25 s on 16 vCPUs (Intel Xeon).", "PBEsol relaxation (10 atoms, 288 k-points, spin-polarised, 6 steps): 14 s on 16 vCPUs (AMD EPYC).", "Together these used 13 vCPU-minutes."]}}